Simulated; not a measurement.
{"formula": "NH2TeF5", "space_group": "P2_1", "property": "effective masses", "method": {"name": "r²SCAN+rVV10 without spin–orbit coupling or phonons, as the bare bands' conductivity masses, averaged over each edge's carriers at 300 K", "program": "The DFT code and BoltzTraP2 26.3.1"}, "notes": ["A carrier's mass is the harmonic mean over directions.", "The distance to the next band is the least at one k-point, among the states within 0.1 eV of the edge.", "A density-of-states mass gives the effective density of states at 300 K, and can lie under the conductivity mass where a band isn't parabolic.", "Coordinates of k are in the reciprocal axes of the conventional cell.", "The remaining notes are on the crystal's structure and ground state.", "In a crystal of molecules, the gap in r²SCAN+rVV10 was typically 35 to 45% narrower than by G₀W₀ in our tests."], "caution": "Some of these results are doubtful; see the notes after them.", "structure": {"cell": {"a": 5.096, "b": 8.757, "c": 5.104, "beta": 112.17}, "sites": [["N", "2a", 0.2649, 0, 0.5046], ["H", "2a", 0.2958, 0.0255, 0.7091], ["H", "2a", 0.456, 1.0014, 0.4838], ["Te", "2a", 0.0206, 0.1542, 0.2614], ["F", "2a", 0.2083, 0.6551, 0.5278], ["F", "2a", 0.2225, 0.7964, 0.9769], ["F", "2a", 0.2206, 0.51, 0.9776], ["F", "2a", 0.2263, 0.1572, 0.0259], ["F", "2a", 0.2228, 0.3235, 0.46]], "relaxed_in": "r²SCAN+rVV10", "starting_structure": "a measured one from the Crystallography Open Database"}, "values": {"electron_mass_mₑ": 0.91, "electron_masses_by_direction_mₑ": {"at 4° from [101]": 0.8, "along b": 0.86, "at 4° from [10−1]": 1.1}, "electron_density_of_states_mass_mₑ": 0.89, "effective_density_of_conduction_states_at_300_K_per_cm3": 2.1e+19, "conduction_bottom_at": "Γ", "distance_to_the_next_conduction_band_eV": 0.7, "hole_mass_mₑ": 6.7, "hole_masses_by_direction_mₑ": {"at 14° from a": 5.5, "along b": 7.5, "at 14° from the normal to the ab plane": 7.6}, "hole_density_of_states_mass_mₑ": 5.7, "effective_density_of_valence_states_at_300_K_per_cm3": 3.5e+20, "valence_top_at": "zone-boundary point k = (0.5, 0, −0.5)", "distance_to_the_next_valence_band_eV": 0.0}, "ground_state": {"method": "r²SCAN+rVV10", "program": "dft", "energy_above_hull_meV_per_atom": 207, "magnetic_order": "none"}, "notes_on_the_results": {"notes": ["The remaining notes are on the crystal's structure and ground state.", "Its volume ends 8% smaller than in the measured structure from which it began. The calculation leaves out thermal and zero-point expansion."], "on_the_method": {"known_error": "We have no test on crystals of molecules or on bands as narrow as its holes', whose masses depend strongly on the functional, and whose real carriers often hop as small polarons."}}, "run_times": {"this_property": ["r²SCAN+rVV10 single point with band energies, 5 runs (18 atoms, 48 k-points): from 7 s (bands at 86 k-points) to 42 s (bands at 320 k-points) on 16 vCPUs, summing to 1.7 min.", "BoltzTraP2, band interpolation and Boltzmann transport (18 atoms, 4 bands, 453 irreducible k-points): 6 s on 4 vCPUs (AMD EPYC).", "Together these used 28 vCPU-minutes."]}}